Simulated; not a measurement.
{"formula": "Nb3WMn4", "space_group": "Pmmm", "property": "Bader charges", "method": {"name": "r²SCAN, with Bader's analysis of the density", "program": "our DFT code", "known_error": "In our tests on over 100 crystals, our DFT code's and VASP's mean charges of an element differed by 0.01 e in the median, and by about 0.3 e at most, in perchlorates, where our DFT code's match a calculation with all the electrons."}, "notes": ["Sites are numbered by element in the order of the structure's list, and are given only where an element's atoms differ by 0.05 e or more.", "A Bader charge is not an oxidation state: in a salt it's usually smaller, and in an alloy it also counts how the atoms share the space.", "Our own script averages the atoms' charges, and gives any maximum of the density on a bond between two like atoms of a non-metal or metalloid to those atoms.", "Electrons between the atoms, as in an electride, count as an atom's unless the density has a maximum there.", "The values leave out spin–orbit coupling."], "structure": {"cell": {"a": 3.029, "b": 4.289, "c": 8.584}, "sites": [["Nb", "1a", 0, 0, 0], ["Nb", "2r", 0, 0.5, 0.2516], ["W", "1c", 0, 0, 0.5], ["Mn", "1f", 0.5, 0.5, 0], ["Mn", "1h", 0.5, 0.5, 0.5], ["Mn", "2s", 0.5, 0, 0.2568]], "relaxed_in": "r²SCAN", "starting_structure": "a calculated one from the Alexandria database"}, "values": {"mean_charges_e": {"Nb": 0.79, "W": -0.09, "Mn": -0.57}, "charges_of_unlike_sites_e": {"Nb1": 0.74, "Nb2": 0.82, "Mn1": -0.74, "Mn2": -0.4, "Mn3": -0.57}, "mean_basin_volumes_Å3": {"Nb": 13.9, "W": 16.6, "Mn": 13.3}}, "ground_state": {"method": "r²SCAN", "program": "our DFT code", "energy_above_hull_meV_per_atom": 127, "magnetic_order": "none"}, "run_times": {"this_property": ["Our DFT code, r²SCAN single point with Bader charges (8 atoms, 800 k-points): 48 s on 4 vCPUs (AMD EPYC)."]}}